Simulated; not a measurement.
{"formula": "Cs2NaYF6", "space_group": "Fm-3m", "property": "Bader charges", "method": {"name": "r²SCAN, with Bader's analysis of the density", "program": "our DFT code", "known_error": "In our tests on over 100 crystals, our DFT code's and VASP's mean charges of an element differed by 0.01 e in the median, and by about 0.3 e at most, in perchlorates, where our DFT code's match a calculation with all the electrons."}, "notes": ["A Bader charge is not an oxidation state: in a salt it's usually smaller, and in an alloy it also counts how the atoms share the space.", "Our own script averages the atoms' charges, and gives any maximum of the density on a bond between two like atoms of a non-metal or metalloid to those atoms.", "The remaining notes are on the crystal's structure and ground state.", "The gap of a halide in r²SCAN is typically 25 to 35% too narrow, by our tests."], "values": {"mean_charges_e": {"Cs": 0.91, "Na": 0.91, "Y": 2.35, "F": -0.85}, "mean_basin_volumes_Å3": {"Cs": 32.7, "Na": 8.3, "Y": 12.0, "F": 16.3}}, "structure": {"cell": {"a": 9.025}, "sites": [["Cs", "8c", 0.25, 0.25, 0.25], ["Na", "4a", 0, 0, 0], ["Y", "4b", 0.5, 0.5, 0.5], ["F", "24e", 0.2589, 0, 0]], "relaxed_in": "r²SCAN", "starting_structure": "a calculated one from the Materials Project"}, "ground_state": {"method": "r²SCAN", "program": "our DFT code", "energy_above_hull_meV_per_atom": 0, "magnetic_order": "none"}, "run_times": {"this_property": ["Our DFT code, r²SCAN single point with Bader charges (10 atoms, 6×6×6 k-mesh): 3 s on 4 vCPUs (AMD EPYC)."]}}